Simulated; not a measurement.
{"formula": "BiWO2", "space_group": "R-3m", "property": "plasma frequency and Fermi velocity", "method": {"name": "r²SCAN+U (U = 3 eV on W)", "program": "The DFT code and BoltzTraP2 26.3.1", "known_error": "In our tests on 28 metals, its plasma frequencies missed the measured ones by 13% in the median and were mostly too high, most of all in the magnets Fe and FeSn, at 1.7 and 2.6 times the measured."}, "notes": ["BoltzTraP2 interpolated the bands from 12596 irreducible k-points. The sums over the Fermi surface are at 300 K, without spin–orbit coupling, averaged over magnetic domains. The plasma frequency is Drude's, unscreened. All electrons are taken to have one mean free path λ, which isn't calculated. Correlations that make electrons heavier are left out.", "These figures depend on the U, and this method can leave a real Mott insulator metallic.", "These are the figures of the magnetic order that is given, and can change much with that order.", "The remaining notes are on the crystal's structure and ground state.", "The magnetic orders were compared without spin–orbit coupling, which is strong on W, and can change which is lowest.", "r²SCAN+U can choose the wrong magnetic order, or give one to a crystal that really has none."], "caution": "The crystal's structure or ground state is in some doubt; see the notes after the results.", "values": {"plasma_frequency_eV": 5.77, "rms_fermi_velocity_1e5_m_per_s": 12.8, "resistivity_times_mean_free_path_1e-16_ohm_m2": 19.7, "lowest_plasma_frequency_eV": 1.08, "highest_plasma_frequency_eV": 7.02, "resistivity_times_mean_free_path_along_best_axis_1e-16_ohm_m2": 13.5, "resistivity_times_mean_free_path_along_worst_axis_1e-16_ohm_m2": 244}, "structure": {"cell": {"a": 3.384, "c": 19.896}, "sites": [["Bi", "3a", 0, 0, 0], ["W", "3b", 0, 0, 0.5], ["O", "6c", 0, 0, 0.1203]], "relaxed_in": "r²SCAN+U (U = 3 eV on W)", "starting_structure": "a calculated one from the Alexandria database"}, "ground_state": {"method": "r²SCAN+U", "program": "dft", "energy_above_hull_meV_per_atom": 305, "magnetic_order": "antiferromagnetic", "kind_of_order_is_decided_in_this_method": false}, "notes_on_the_results": {"notes": ["The plasma frequency is 7.02 eV in the ab plane and 1.08 along c, with a root mean square of 5.77. On their own k-mesh, these sums have 0.13 states per eV and atom at the Fermi level.", "The resistivity times λ is 13.5 × 10⁻¹⁶ Ω m² in the ab plane and 244 along c, with a harmonic mean of 19.7.", "The remaining notes are on the crystal's structure and ground state.", "The magnetic order is undecided, since the lowest states are too close to rank with confidence.", "In its magnetic order, a distortion strains the crystal by up to 0.5% and shifts atoms by up to 0.02 Å, which is averaged out in the structure that is given.", "The crystal comes out as a metal with its U, which suits insulators: a U favours moments, and an order of charges or orbitals that would open a gap can be missed.", "Spin–orbit coupling takes the ground state's density of states at the Fermi level from 0.13 to 0.17 per eV per atom.", "A U works against bonds between atoms of Mo or W, and favours moments in their place: in our tests with r²SCAN, it removed the pairs of MoO₂'s measured structure, and took the real La₂Mo₂O₇ from 9 to 67 meV per atom above the hull. Here such atoms have moments and lie near enough to bond, so those moments, the structure and any gap may be false, and the crystal may seem more stable than it is."]}, "run_times": {"this_property": ["r²SCAN+U single point with band energies, 31 runs (16 atoms, 800 k-points, spin-polarised): from 52 s (bands at 80 k-points) to 3.1 min (bands at 320 k-points) on 16 vCPUs, summing to 55 min.", "BoltzTraP2, band interpolation and Boltzmann transport, 4 runs (16 atoms, 10 bands): from 15 s (80 irreducible k-points) to 22 s (1,610 irreducible k-points) on 4 vCPUs (AMD EPYC), summing to 67 s.", "BoltzTraP2, band interpolation and Boltzmann transport, 2 runs (16 atoms, 10 bands): 90 s (4,449 irreducible k-points) and 8.7 min (12,596 irreducible k-points) on 32 vCPUs.", "Together these used 20 vCPU-hours."]}}